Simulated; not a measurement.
{"material": "amorphous As₁₀Se₆₂Te₂₈", "family": "infrared chalcogenide glasses", "design": {"base": "Se", "second": "Te", "second_percent": 28, "third": "As", "third_percent": 10, "fourth": null, "fourth_percent": 0}, "nominal_atomic_percent": {"As": 10.0, "Se": 62.0, "Te": 28.0}, "method": "A learned potential (a NEP) made 4 melts of about 100 atoms at 1400 K. The DFT code then cooled them on r²SCAN+rVV10's own forces, from 1200 to 300 K at 14 K/ps under 0.3 GPa, at Γ, with large-core PAW datasets, a cutoff of 300 eV, a smearing of 0.15 eV, steps of 10 fs and a loose convergence of the electrons. It then relaxed the atoms and the volume at 0 K, with its usual datasets. The load was chosen to bring six trial glasses near their measured densities when a learned potential cooled them. So fast a quench leaves more disorder than a real glass has, and the composition may really crystallise or unmix. The DFT code calculated the cells in r²SCAN+rVV10 at Γ, without spin. A cell counts as relaxed if no force is over 0.15 eV/Å. A learned potential proposes how the ions follow a strain or a field, and directions in which it slides are pinned. That can leave one cell's modulus a fifth too high. The moduli are Voigt's averages, an upper bound. Neighbours are counted within 0.4 Å of the sum of their covalent radii but not across four-membered rings, and their means are over the atoms. The mean bond length averages each kind of bond's median. The formation energy is from the elements' crystals, in the same build and at the same cutoff but on their own k-meshes, with no correction. The electrons' responses are plain r²SCAN's. ε∞ and the Born charges are by perturbation theory, on a shifted 2×2×2 mesh. The spectrum is the DFT code's, of independent electrons on a 2×2×2 mesh, with the empty bands raised by HSE06's shift. Tauc's line is fitted where α is 100,000 to 400,000 per cm. The index is at 1550 nm, from that spectrum alone. The index leaves out the defects' absorption, below the Tauc gap or under 0.25 eV in r²SCAN. From that cut up to the foot of the range of Tauc's fit, or to 0.2 eV above the cut if that is higher, ε₂ is capped by a curve of Tauc's form, (1 − cut/E)², which is scaled to meet the spectrum there, so that ε₂ falls to zero with no step. That shape is a choice. The index's standard error holds the cut and the cap still. A nearly gapless cell's index can be a fifth from the others'. In plain r²SCAN the mean gap of the cells is 0.96 eV at Γ, but 0.86 eV on the spectrum's mesh, so a gap at Γ can overstate a cell's band gap.", "check_against_measurements": "None of these values has been checked against measurements.", "density_g_per_cm3": {"mean": 4.72, "standard_error": 0.048, "cells": 4}, "youngs_modulus_gpa": null, "refractive_index": {"mean": 3.058, "standard_error": 0.064, "cells": 4}, "static_dielectric_constant": {"mean": 12.563, "standard_error": 0.723, "cells": 4}, "tauc_gap_ev": {"mean": 1.15, "standard_error": 0.043, "cells": 4}, "mean_coordination": {"mean": 2.145, "standard_error": 0.032, "cells": 4}, "mean_bond_length_angstrom": {"mean": 2.494, "standard_error": 0.005, "cells": 4}, "formation_energy_ev_per_atom": {"mean": 0.061, "standard_error": 0.001, "cells": 4}, "reuss_lower_bound_on_youngs_modulus_gpa": null, "neighbours": {"As": {"As": {"number": 0.05, "median_distance_angstrom": 2.477}, "Se": {"number": 2.45, "median_distance_angstrom": 2.42}, "Te": {"number": 0.525, "median_distance_angstrom": 2.641}}, "Se": {"As": {"number": 0.395, "median_distance_angstrom": 2.42}, "Se": {"number": 0.968, "median_distance_angstrom": 2.361}, "Te": {"number": 0.633, "median_distance_angstrom": 2.563}}, "Te": {"As": {"number": 0.188, "median_distance_angstrom": 2.641}, "Se": {"number": 1.402, "median_distance_angstrom": 2.563}, "Te": {"number": 0.571, "median_distance_angstrom": 2.78}}}, "spectrum": {"note": "Near and below the gap it includes the defect states that so fast a quench leaves. There one cell's transition can dominate, and so coarse a mesh can exaggerate it.", "photon_energy_ev": [0.2, 0.7, 1.2, 1.7, 2.2, 2.7, 3.2, 3.7, 4.2], "epsilon_2": [0.0, 0.0, 0.267, 2.647, 7.174, 9.301, 10.559, 10.31, 9.131]}, "each_cells_hse06_gap_between_levels_at_gamma_ev": [0.919, 1.569, 1.525, 1.448], "hse06_shift_of_the_spectrum_ev": 0.465, "each_cells_refractive_index": [3.23, 3.001, 2.935, 3.059], "notes_on_the_results": {"why_null": "Values of youngs_modulus_gpa and reuss_lower_bound_on_youngs_modulus_gpa that aren't known to be sound are left out.", "remarks": ["HSE06's highest filled and lowest empty levels at Γ may be a defect's.", "HSE06's shift is how much further apart it puts the six levels on each side of the gap, on average, than r²SCAN does.", "Tauc's line is fitted to the cells' mean r²SCAN spectrum of independent electrons, raised by HSE06's shift, where α is 100,000 to 400,000 cm⁻¹.", "The cells that have a spectrum have a mean density of 4.720 g/cm³.", "The index depends on the place and the shape of its cut. With a linear ramp from 0.2 eV below the cut to 0.2 eV above it, in place of the cap, it would be 3.062."]}, "run_times": ["melt and quench on a learned NEP in LAMMPS, and an anneal on PET-MAD-S 1.6, of which only 4 hot melts are used here, 6 runs (100 atoms): 1,015 to 2,062 s each on 4 vCPUs (AMD EPYC).", "r²SCAN+rVV10 dynamics in the DFT code, for one of a quench's four stages, 16 runs (100 atoms): 180 to 327 s each on one H100.", "r²SCAN+rVV10 relaxation, 4 runs (100 atoms): 130 to 228 s each on 8 vCPUs (AMD EPYC).", "r²SCAN optical spectrum and HSE06 levels in the DFT code, 4 runs (100 atoms): 133 to 194 s each on 16 vCPUs (AMD EPYC).", "r²SCAN+rVV10 elastic constants in the DFT code, with the ions' moves proposed by the learned potential PET-MAD-S 1.6, 4 runs (100 atoms): 222 to 827 s each on 16 vCPUs (AMD EPYC, Intel Xeon).", "r²SCAN response to a field in the DFT code, 4 runs (100 atoms): 21 to 32 s each on one H100.", "r²SCAN+rVV10 force constants in the DFT code, along moves proposed by the learned potential PET-MAD-S 1.6, 4 runs (100 atoms): 188 to 294 s each on 16 vCPUs (AMD EPYC, Intel Xeon)."]}